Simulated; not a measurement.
{"formula": "BaMgSn", "space_group": "Pnma", "property": "band gap under pressure", "method": {"name": "r²SCAN, from cells of slightly less and more volume with the shape and atoms relaxed, at 0 K", "program": "dft", "known_error": "In our tests of r²SCAN on nine mostly stiff crystals without moments, the gap's dE/d ln V was on average 1.0 eV from the measured one and its dE/dP 7 meV per GPa, though a soft crystal's error per GPa can be many times that."}, "notes": ["The remaining notes are on the crystal's structure and ground state.", "The ground state's two gaps alone don't show whether spin–orbit coupling has inverted the bands.", "With spin–orbit coupling a gap in r²SCAN is usually too narrow, unless the bands are inverted, so it needn't be nearer the real one than the gap without."], "caution": "Some of these results are doubtful; see the notes after them.", "values": {"gap_slope_with_pressure_meV_per_GPa": 8.5, "gap_slope_with_log_volume_eV": -0.29, "least_direct_gap_slope_with_log_volume_eV": -0.84, "hydrostatic_bulk_modulus_GPa": 33.5}, "structure": {"cell": {"a": 8.607, "b": 5.102, "c": 8.881}, "sites": [["Ba", "4c", 0.0056, 0.25, 0.1912], ["Mg", "4c", 0.1513, 0.25, 0.5733], ["Sn", "4c", 0.2937, 0.25, 0.898]], "relaxed_in": "r²SCAN", "starting_structure": "a calculated one from the Open Quantum Materials Database"}, "ground_state": {"method": "r²SCAN", "program": "dft", "energy_above_hull_meV_per_atom": 27, "band_gap_eV": 0.2, "band_gap_with_spin_orbit_eV": 0.08, "magnetic_order": "none"}, "notes_on_the_results": {"notes": ["With 1% less and more volume (steps of 0.01 in ln V), and the shape and atoms relaxed, the pressure changes by +0.34 and −0.33 GPa, which is a bulk modulus of 33.5 GPa. Each 1% of volume changes a by 0.25%, b by 0.19% and c by 0.56%.", "The r²SCAN gap changes by +2 meV when squeezed and by −4 meV when stretched, so dE/d ln V is −0.29 eV and dE/dP is 8.5 meV per GPa.", "The least direct gap changes by +9 meV when squeezed and by −7 meV when stretched, so its dE/d ln V is −0.84 eV and its dE/dP is 25.0 meV per GPa.", "A slope of under 1 eV in the volume is within the method's error, so even its sign is unsure.", "Spin–orbit coupling more than halves the gap in r²SCAN, so these values, which leave it out, may be far off.", "The remaining notes are on the crystal's structure and ground state.", "The crystal lies 27 meV per atom above another structure of this formula, in space group P4/nmm.", "In r²SCAN, a gap as narrow as this crystal's is often half the real one, or less."]}, "run_times": {"this_property": ["r²SCAN relaxation in a fixed cell, 8 runs (12 atoms, 90 k-points): from 8 s (2 steps) to 25 s (4 steps) on 16 vCPUs (Intel Xeon), summing to 1.9 min.", "r²SCAN single point with band energies, 3 runs (12 atoms): from 18 s to 20 s (both of those: 54 k-points, bands at 95 k-points) on 16 vCPUs (Intel Xeon), summing to 57 s.", "Together these used 45 vCPU-minutes."]}}